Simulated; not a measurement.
{"formula": "BaGe(PO4)2", "space_group": "C2/m", "property": "Seebeck coefficient against doping and temperature", "of": {"carriers": "holes"}, "method": {"name": "Boltzmann equation at a constant relaxation time, on r²SCAN's bands with spin–orbit coupling", "program": "The DFT code and BoltzTraP2 26.3.1"}, "notes": ["BoltzTraP2 interpolated the bands from 264 k-points that symmetry leaves distinct, and misses further points near the edges by about 1 meV.", "Each mass is that of one parabolic band with as many holes and the same conductivity or Seebeck coefficient.", "The values without an axis are for grains of all orientations side by side. In so low a symmetry the axes are the conductivity's principal ones, which are found anew at each doping and temperature.", "While one sign of carrier conducts, the coefficient depends on how the relaxation time changes with energy, and not on its length. The second set of values has scattering in proportion to the density of states, which in doped crystals missed measurements by more, nearly always falling short, and sometimes had the wrong sign.", "Doping only moves the Fermi level in the static crystal's bands, which is crude at 10²¹ per cm³. Phonon drag and polarons are left out, and whether the crystal can be so doped or so heated isn't calculated.", "The remaining notes are on the crystal's structure and ground state.", "The gap in r²SCAN is typically 20 to 30% too narrow, by our tests."], "caution": "Some of these results are doubtful; see the notes after them.", "values": {"net_doping_per_cm3": [1e+18, 1e+19, 1e+20, 1e+21], "seebeck_coefficient_microvolt_per_K": {"300 K": [696, 498, 301, 114], "600 K": [761, 563, 365, 169], "900 K": [795, 596, 398, 200]}, "seebeck_coefficient_with_scattering_by_density_of_states_microvolt_per_K": {"300 K": [656, 458, 265, 98], "600 K": [737, 539, 342, 151], "900 K": [775, 576, 378, 182]}, "seebeck_coefficient_by_axis_microvolt_per_K": {"best conducting": {"300 K": [704, 506, 309, 123], "600 K": [772, 573, 375, 179], "900 K": [803, 605, 406, 208]}, "second": {"300 K": [685, 487, 290, 99], "600 K": [738, 539, 341, 141], "900 K": [768, 570, 371, 172]}, "third": {"300 K": [679, 481, 286, 117], "600 K": [780, 582, 385, 201], "900 K": [834, 636, 438, 245]}}, "conductivity_over_relaxation_time_1e18_per_ohm_m_s": {"300 K": [0.012, 0.12, 1.2, 11], "600 K": [0.01, 0.1, 1.0, 9.6], "900 K": [0.0089, 0.089, 0.88, 8.3]}, "conductivity_over_relaxation_time_by_axis_1e18_per_ohm_m_s": {"best conducting": {"300 K": [0.021, 0.21, 2.1, 21], "600 K": [0.02, 0.2, 2.0, 19], "900 K": [0.018, 0.18, 1.8, 17]}, "second": {"300 K": [0.013, 0.13, 1.2, 11], "600 K": [0.0096, 0.096, 0.95, 8.2], "900 K": [0.0074, 0.074, 0.73, 6.4]}, "third": {"300 K": [0.0015, 0.015, 0.14, 1.2], "600 K": [0.0013, 0.013, 0.13, 1.2], "900 K": [0.0013, 0.013, 0.13, 1.3]}}, "fermi_level_below_the_valence_band_top_eV": {"300 K": [-0.15, -0.09, -0.02, 0.06], "600 K": [-0.35, -0.23, -0.11, 0.03], "900 K": [-0.56, -0.38, -0.2, -0.01]}, "conductivity_mass_in_electron_masses": {"300 K": [2.4, 2.4, 2.4, 2.6], "600 K": [2.7, 2.8, 2.8, 2.9], "900 K": [3.2, 3.2, 3.2, 3.4]}, "seebeck_mass_in_electron_masses": {"300 K": [4.8, 4.8, 4.8, 4.2], "600 K": [4.0, 4.0, 4.0, 3.6], "900 K": [3.4, 3.4, 3.4, 3.2]}, "highest_power_factor_over_relaxation_time_1e10_W_per_m_K2_s": {"300 K": 16, "600 K": 27, "900 K": 34}, "doping_at_that_power_factor_per_cm3": {"300 K": 5e+20, "600 K": 9e+20, "900 K": 1e+21}, "seebeck_coefficient_at_that_power_factor_microvolt_per_K": {"300 K": 165, "600 K": 179, "900 K": 200}, "gap_of_these_bands_eV": 5.34}, "structure": {"cell": {"a": 7.978, "b": 5.091, "c": 7.735, "beta": 95.07}, "sites": [["Ba", "2a", 0, 0, 0], ["Ge", "2c", 0, 0, 0.5], ["P", "4i", 0.3694, 0, 0.696], ["O", "4i", 0.2291, 0, 0.5493], ["O", "4i", 0.3174, 0, 0.8794], ["O", "8j", 0.0189, 0.253, 0.3244]], "relaxed_in": "r²SCAN", "starting_structure": "a measured one from the Crystallography Open Database"}, "ground_state": {"method": "r²SCAN", "program": "dft", "energy_above_hull_meV_per_atom": 0, "magnetic_order": "none"}, "notes_on_the_results": {"notes": ["The bands have a gap of 5.34 eV, against a gap of 5.34 eV without spin–orbit coupling.", "Within 0.3 eV of their top, the valence bands have maxima at the zone-boundary point k = (1, 0, 0) (one valley), at the zone-boundary point k = (0, 0, 0.5) (one valley) and at Γ (one valley, 0.15 eV lower). Here k is in the reciprocal axes of the conventional cell. Valleys with a barrier of under 15 meV between them count as one.", "The highest power factor is sought among the dopings of 10¹⁷ to 10²¹ per cm³ that give the coefficient the carriers' own sign, and leave the Fermi level within 0.5 eV of the gap. At 900 K it is still rising at one of those limits."], "on_the_method": {"known_error": "In our only tests with gaps over 1 eV in r²SCAN, on three oxides and TiCoSb, whose gaps reach 2.2 eV, it fell short of all 14 measured coefficients, typically by a third."}}, "run_times": {"this_property": ["r²SCAN+SOC single point with band energies, 3 runs (12 atoms, 64 k-points): from 11 s (bands at 42 k-points) to 25 s (bands at 176 k-points) on 16 vCPUs (AMD EPYC), summing to 51 s.", "BoltzTraP2, band interpolation and Boltzmann transport (12 atoms, 7 bands, 264 irreducible k-points): 8 s on 4 vCPUs (AMD EPYC).", "BoltzTraP2, band interpolation and search for valleys (12 atoms, 7 bands, 264 irreducible k-points): 4 s on 4 vCPUs (AMD EPYC).", "Together these used 14 vCPU-minutes."]}}